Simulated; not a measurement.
{"formula": "Ti2Pt2InAl", "space_group": "P-6m2", "property": "electric field gradients and quadrupole couplings", "method": {"name": "r²SCAN", "program": "dft", "known_error": "These runs use the DFT code's usual PAW data, as the ground state did."}, "notes": ["The gradients are for atoms at rest. Vzz is the tensor's principal value of largest size. A coupling is the size of eQVzz/h, for the isotope's tabulated quadrupole moment Q (Stone, IAEA, INDC(NDS)-0833, 2021). A site's number counts its element's sites in the structure's order.", "Spin–orbit coupling is left out, which can move the gradients at and beside Pt and In. In our tests it moved some heavy elements' by next to nothing, and Bi's in Bi₂Se₃ by over half.", "The gradients are those of the magnetic state, whose order, uneven filling of the orbitals or slight distortion can give a site a gradient or an asymmetry that the structure's symmetry forbids. Where it makes a site's atoms differ, the largest is given. An NQR line leaves out the hyperfine field of that order, which would split it.", "The remaining notes are on the crystal's structure and ground state.", "r²SCAN can give a metal moments that are too large, or that the real one lacks, and can choose the wrong order."], "caution": "Some of these results are doubtful; see the notes after them.", "structure": {"cell": {"a": 4.508, "c": 5.604}, "sites": [["Ti", "2g", 0, 0, 0.2395], ["Pt", "1c", "1/3", "2/3", 0], ["Pt", "1f", "2/3", "1/3", 0.5], ["In", "1d", "1/3", "2/3", 0.5], ["Al", "1e", "2/3", "1/3", 0]], "relaxed_in": "r²SCAN", "starting_structure": "a calculated one from the Open Quantum Materials Database"}, "values": {"sites": {"Ti": {"Vzz_1e21_V_per_m2": -4.09, "asymmetry": 0.03, "isotope": "49Ti", "quadrupole_coupling_size_MHz": 24.4, "highest_NQR_line_MHz": 5.24}, "Pt1": {"Vzz_1e21_V_per_m2": 20.2, "asymmetry": 0.03, "Vzz_axis": "along c (towards a neighbouring In)"}, "Pt2": {"Vzz_1e21_V_per_m2": 20.9, "asymmetry": 0.03, "Vzz_axis": "along c (towards a neighbouring Al)"}, "In": {"Vzz_1e21_V_per_m2": 14.9, "asymmetry": 0.01, "isotope": "115In", "quadrupole_coupling_size_MHz": 277, "highest_NQR_line_MHz": 46.2}, "Al": {"Vzz_1e21_V_per_m2": 2.84, "asymmetry": 0.03, "isotope": "27Al", "quadrupole_coupling_size_MHz": 10.1, "highest_NQR_line_MHz": 3.02}}}, "ground_state": {"method": "r²SCAN", "program": "dft", "energy_above_hull_meV_per_atom": 78, "magnetic_order": "antiferromagnetic"}, "notes_on_the_results": {"notes": ["By Löwdin's projections in the DFT code, Pt1's d orbitals hold 8.99 electrons, and dxy + dx²−y² − (dxz + dyz)/2 − dz² is −0.08, with z along the axis of Vzz; Pt2's d orbitals hold 9.03 electrons, and dxy + dx²−y² − (dxz + dyz)/2 − dz² is −0.04, with z along the axis of Vzz. These counts move charge from anions to cations, so they compare only between sites with like neighbours, and to about 0.03 electron. A positive imbalance makes Vzz more positive, but uneven p orbitals, which aren't counted, often outweigh it.", "The gradient at Pt1 and Pt2 is what is left of large parts that cancel.", "At Ti, In and Al, a coarser mesh of k-points may change the gradient by up to a quarter, or by 0.04 × 10²¹ V/m² where it is small.", "We haven't compared a gradient at Pt1 and Pt2 with measurement, so the known error doesn't cover it."]}, "run_times": {"this_property": ["r²SCAN single point with electric field gradients (12 atoms, 1,080 k-points, spin-polarised): 1.8 min on 16 vCPUs (Intel Xeon).", "r²SCAN single point with electric field gradients on a coarser k-mesh as a check (12 atoms, 540 k-points, spin-polarised): 3.1 min on 4 vCPUs (Intel Xeon).", "r²SCAN single point (12 atoms, 864 k-points, spin-polarised): 1.7 min on 16 vCPUs (Intel Xeon).", "Together these used 69 vCPU-minutes."]}}